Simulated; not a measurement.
{"formula": "MgO", "space_group": "Fm-3m", "property": "point defect", "of": {"defect": "Mg vacancy"}, "method": {"name": "r²SCAN supercell at one k-point, searched from several starting structures in PBEsol, corrected for its size, and set against HSE06's band edges, with the energies of the states that are stable or nearly so from a larger supercell of 160 atoms", "program": "VASP 6.6.1, with our DFT code for the band edges and the permittivity, and pydefect 0.10.1 for the correction", "known_error": "This sort of defect wasn't checked systematically, but donors' levels deeper than 0.1 eV were 0.4 eV from measured ones on average, and anion vacancies' 0.6 eV, and localised holes were up to 0.8 eV too deep; formation energies were 0.5 eV off for Schottky and Frenkel pairs, nearly all in halides, and a like calculation of neutral oxygen vacancies was 0.8 eV off; those tests had no larger supercell."}, "notes": ["The remaining notes are on the crystal's structure and ground state.", "The gap in r²SCAN is typically 20 to 30% too narrow, by our tests."], "caution": "Some of these results are doubtful; see the notes after them.", "structure": {"cell": {"a": 4.204}, "sites": [["Mg", "4a", 0, 0, 0], ["O", "4b", 0.5, 0.5, 0.5]], "relaxed_in": "r²SCAN", "starting_structure": "a measured one from the Crystallography Open Database"}, "values": {"host_band_gap_eV": 6.54, "stable_charges": [0, -1, -2], "further_charges_may_be_stable": true, "transition_levels": [{"charges": "0/-1", "above_valence_band_eV": null, "below_conduction_band_eV": null}, {"charges": "-1/-2", "above_valence_band_eV": 1.99, "below_conduction_band_eV": 4.55, "kind": "hole localised at the defect"}], "formation_energy_with_fermi_level_at_valence_band_top_eV": {"+2": 4.61, "0": null, "-1": 5.11, "-2": 7.1}, "formation_energy_with_fermi_level_in_mid_gap_eV": 0.56, "growth_for_these_energies": {"favours_the_defect": "most", "chemical_potentials_from_elements_at_0_K_eV": {"Mg": -4.85}, "in_equilibrium_with": ["O₂ gas at 1000 K and 1 bar"]}, "opposite_growth": {"chemical_potentials_from_elements_at_0_K_eV": {"Mg": 0.0}, "in_equilibrium_with": ["elemental Mg"], "adds_to_formation_energy_eV": 4.85}, "unpaired_electrons": {"-1": 1, "-2": 0}, "capture_of_a_carrier": {"charge_before": -1, "captures": "electron", "zero_phonon_line_eV": 4.55, "relaxation_energy_eV": 1.25, "mean_phonon_energy_meV": 66, "huang_rhys_factor": 18.8, "classical_barrier_to_nonradiative_capture_eV": 2.19, "emission_peak_if_radiative_eV": 3.3, "emission_width_at_300_K_eV": 0.73}}, "ground_state": {"method": "r²SCAN", "program": "our DFT code", "energy_above_hull_meV_per_atom": 0, "magnetic_order": "none"}, "notes_on_the_results": {"notes": ["Charges from +4 to −2 were calculated, in a supercell of 78 atoms whose images lie 9.9 Å apart. There, at one mean-value k-point, away from Γ, VASP relaxed 29 defect structures with PBEsol, and then, with r²SCAN, the best at each charge that the defect held. A relaxation stops, often at its first step in the second functional, once it is predicted to gain under 4 meV more in the first or 8 meV in the second, and that gain is counted. One that runs out of steps may have up to 50 meV left. The size correction (after Kumagai and Oba) uses a static permittivity of 9.8.", "Aligned by the mean electrostatic potential, HSE06's valence-band top lies 0.84 eV below r²SCAN's, and its conduction-band bottom 0.04 eV above r²SCAN's, whose gap is 5.66 eV with the supercell's settings. Unless it is said below, a deep level stays put while those edges move, so its depth changes by that edge's shift.", "With r²SCAN, VASP also relaxed the states that are stable or nearly so in a larger supercell, of 160 atoms whose images lie 12.6 Å apart, and corrected them likewise. That changed their energies by −0.06 eV at +2, 0.00 eV at +1, 0.00 eV at −1 with the hole trapped and −0.11 eV at −2. The results include those changes, while the structures, the relaxation that follows a capture and any other state's energy are the first cell's. Counting from the valence-band top, the first cell alone gave (+2/0) not settled; (0/−1) not settled; (−1/−2) at 2.10 eV. A still larger cell might move (−1/−2) and the formation energy by up to as much again, either way.", "The level (0/−1) isn't given: a further hole may well be held like the one before it, but this method can't show how deeply. At the level (−1/−2) the hole is localised on a single O (one with 5 Mg neighbours). Its energy is taken from the orbital that it empties, in the distorted cell with that orbital filled, since r²SCAN would spread it out, and moves with the valence-band top from r²SCAN to HSE06.", "At a charge of −2, its 6 nearest O (at first 2.10 Å away) move about 0.15 Å outwards. At a charge of +2, one O atom nearby moves 1.8 Å, into the empty site, and then has 2 O at 1.51 Å. At a charge of −1 the defect has the localised hole. 78% of its orbital is on one O. The O's 5 bonds to Mg, of 1.99 to 2.05 Å, lengthen by between 0.09 and 0.19 Å.", "At a charge of −1 the defect can capture an electron from the conduction-band bottom, which frees 4.55 eV. The atoms then move, by 1.3 amu^½ Å in mass-weighted distance, and give 1.25 eV to phonons, so the emission peaks at 3.30 eV. Of that relaxation, 0.45 eV is the correction for the cell's size, mostly for the ions' polarisation beyond it. The motion and its forces are only those within the cell. By the forces that set off that motion, the phonons' mean energy is 66 meV, and so the Huang–Rhys factor is 19. That makes the band 0.68 eV wide at half its height in the cold, and 0.73 eV at 300 K. The two states' parabolas cross 2.2 eV up, which is the classical barrier to capture without light. Any error in HSE06's gap passes into these energies. Stiff modes rule the phonons' mean energy, so the Huang–Rhys factor is a lower bound. In our tests in GaN, this method's emission peaks were 0.15 to 0.9 eV too low.", "At a charge of +4 at least one starting structure didn't settle, or rearranged the whole cell, and is left out. At a charge of 0 or above, the vacancy's holes can bond the anions around it in many ways. So further starting structures brought those anions together, or moved one towards the empty site. The most promising new structures, if any, were also relaxed in r²SCAN, and count where it finds them clearly lower. A still lower one isn't ruled out.", "These further numbers aren't settled. By r²SCAN's own states, at +3, +2, +1, 0, −1 and −2, without the trapped one, the metastable (0/−1) lies 0.35 eV above the valence-band top, and (+1/−2) lies 0.68 eV above the valence-band top. A carrier in a wide orbital is counted from its band edge there, and moves with it from r²SCAN to HSE06. The energy of so spread a hole depends on the cell. At its one k-point, the perfect crystal's highest filled level lies 0.11 eV below the valence-band top.", "By this method a hole also traps itself in the perfect crystal, by 0.33 eV, so no more than the rest of its depth binds it to the defect. Whether a charge more positive than 0 is stable isn't known, since that turns on an energy that this method can't give.", "These numbers aren't settled, and are only for information. With the Fermi level at the valence-band top, the formation energy came out at 5.08 eV at a charge of +1 and 4.86 eV or less at 0. A bound isn't a run's energy, but that of the next charge with a weakly bound carrier added.", "O₂ is taken as no richer than at 1000 K and 1 bar, and all else is at 0 K. With the Fermi level less than 2.99 eV below the conduction-band bottom its energy is below zero, so it would form until it had pushed the Fermi level back.", "Only the nearest neighbours are listed, so longer bonds may be left out. HSE06 often makes so wide a gap too narrow, by a few tenths of an eV or, in the widest, by over 2 eV, so levels may lie further from one edge or both than is given, and one just inside the true gap may be missed. The edges' error also passes into the formation energies of charged states, and of those with a shallow or localised carrier.", "The remaining notes are on the crystal's structure and ground state.", "Learned potentials relaxed some other structures of this formula and put them higher, and DFT didn't calculate them, so one may still be lower."]}, "run_times": {"this_property": ["Our DFT code, r²SCAN single point (2 atoms, 8×8×8 k-mesh): 4 s on 4 vCPUs (Intel Xeon).", "Our DFT code, HSE06 single point (2 atoms, 7×7×7 k-mesh): 2 s on 16 vCPUs (Intel Xeon).", "Our DFT code, r²SCAN single point with band energies (2 atoms, 10×10×10 k-mesh, bands at 4 k-points): 6 s on 4 vCPUs (Intel Xeon).", "Our DFT code, r²SCAN DFPT Γ-point phonons, permittivity and Born charges with their ground state (2 atoms, 8×8×8 k-mesh, further k-points of its own for the field's response): 7 s on 4 vCPUs (Intel Xeon).", "pydefect, finite-size charge corrections, 34 runs: 2 to 3 s each on 4 vCPUs, summing to 69 s.", "Its runs, timed or not, include those on the perfect crystal, and any on an element, but not those behind its hull of competing phases."]}}